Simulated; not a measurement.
{"conductor": "Al (fcc)", "boundary": "Σ13 (510)[001] symmetric tilt boundary", "disorientation_deg": 22.6, "guest": "Mg", "series": ["The resistance that guests add to the Σ13 (510)[001] symmetric tilt boundary of Al (fcc)", "The resistance that Mg adds to conductors' grain boundaries"], "method": "Landauer transmission at zero bias between two semi-infinite perfect crystals, from plane-wave PAW DFT in our DFT code, in r²SCAN, PBEsol and LAK (the meta-GGA of Lebeda, Aschebrock and Kümmel), all on one structure. The junction's potential comes from a slab of 126 atoms, with about 15 Å or more of each crystal, k-points that span 38 Å or more, a Gaussian smearing of 0.1 eV and no search for lower electronic states. Each crystal's potential comes from a bulk run of its own. The plane waves fade out smoothly around 300 eV in r²SCAN, 300 eV in PBEsol and 570 eV in LAK. The conductance per area, G, is averaged over the electrons' energies at 300 K, with the atoms at rest, and is summed over 854 inequivalent k-points in r²SCAN, which the program refined. With G₁ and G₂ the perfect crystals' ballistic conductances, the specific resistance is 1/G − (1/G₁ + 1/G₂)/2, a formula that takes the arriving electrons' directions to be randomised. 1 fΩ m² is 10⁻¹⁵ Ω m². Those sizes and methods are of the cell with 2.46 guests per nm². The clean boundary has the same cutoffs, in its own repeat.", "structure_found_by": "The clean boundary is flat, ordered and at 0 K. 1,780 trials on interatomic potentials, ranked by the learned potential PET-MAD, proposed its forms. r²SCAN relaxed the best in a periodic bicrystal, whose boundaries are about 14 Å apart, and this is the lowest that ended soundly, or the simplest that ties with it. It was then set between two perfect crystals at r²SCAN's lattice, which were held at the offset of that bicrystal's grains, and r²SCAN relaxed the 20 Å between them again, in a slab with about 7 Å or more of each. At 0.82 guests per nm², a learned potential proposed the guest's sites, r²SCAN relaxed 7 of them, and the lowest sound one was taken. Each denser cell starts from that site in a smaller repeat, with no new search, so it needn't be the lowest form at its coverage, and whether it would form wasn't calculated. Every cell was relaxed as a bicrystal with guests at one of its two boundaries, whose grains could part and slide, and then between perfect crystals as the clean one was. The guests are an ordered array, and not a random one. The dilute guest had no moment over 0.1 μB, so no cell has spin.", "tests": "On 15 ordered grain boundaries in 11 conductors, 25 Å of each crystal in the slab changed the resistance by at most 0.5%. Relaxing a region about 10 Å thicker around each of those boundaries changed its resistance by at most 2%. As a second code, SIESTA with TBtrans repeated 200 of our smaller ordered boundaries in PBEsol, on the same structures and by the same formula. Of those, 95 had a guest, and 183 were drawn at random. It gave no result on 2 more. Our DFT code's whole resistance differed from SIESTA's by a median 1.3%, and by at most 20%. In seven null tests, in which the guest was the host's own atom in a shaken supercell, the resistance came within 1.5% of the clean boundary's, and our margin for a real change is twice that. Without the refined run, what the guests add in the main method moved by a median 0.2% of the clean boundary's resistance, and by at most 3%, in 51 cells of 19 cases. A null test at copper's coherent twin was then 3.6% off, so without that run the margin is 7% at a boundary that reflects under a tenth.", "lab_check": "We found no usable measurement of what a known amount of an impurity adds to a boundary's resistance. On elemental metals' clean boundaries this method missed its lab check, as in earlier studies, since real polycrystals resisted up to several times as much.", "the_dilute_site": {"about": "In r²SCAN, PBEsol and RPBE, on r²SCAN's structures, scaled to each method's lattice, at a fixed length and at 0 K. A negative energy favours the boundary over the guest's lowest site in the bulk. In 20 tests, twice the area moved such an energy by about 0.04 eV on average (3 to 6% of the mean size), and by 0.2 eV at most. The lab check above isn't of these energies.", "sort": "in place of Al", "distance_from_the_boundary's_plane_A": 0.15, "segregation_energy_eV": {"r²SCAN": -0.62, "PBEsol": -0.54, "RPBE": -0.53}}, "by_coverage": [{"guests_per_nm2": 0.82, "guests'_spacing_along_their_rows_and_between_those_A": [10.2, 12.0], "doubts": ["Some of these results are doubtful; see the notes after them."], "results": {"r²SCAN": {"specific_resistance_fOhm_m2": 0.305, "conductance_per_fOhm_m2": 1.008, "perfect_crystal's_ballistic_conductance_per_fOhm_m2": 1.46, "percent_of_channels_reflected": 30.8, "program's_estimate_of_the_k_sum's_error_in_the_conductance_percent": 0.8}, "PBEsol": {"specific_resistance_fOhm_m2": 0.274, "conductance_per_fOhm_m2": 1.079, "perfect_crystal's_ballistic_conductance_per_fOhm_m2": 1.53, "percent_of_channels_reflected": 29.6, "program's_estimate_of_the_k_sum's_error_in_the_conductance_percent": 0.8}, "LAK": {"specific_resistance_fOhm_m2": 0.312, "conductance_per_fOhm_m2": 0.9887, "perfect_crystal's_ballistic_conductance_per_fOhm_m2": 1.43, "percent_of_channels_reflected": 30.8, "program's_estimate_of_the_k_sum's_error_in_the_conductance_percent": 0.7}}, "clean_boundary's_specific_resistance_fOhm_m2": {"r²SCAN": 0.298, "PBEsol": 0.268, "LAK": 0.305}, "added_resistance_fOhm_m2": {"r²SCAN": 0.007, "PBEsol": 0.007, "LAK": 0.007}, "added_as_percent_of_the_clean": {"r²SCAN": 2, "PBEsol": 2, "LAK": 2}, "agreement": "The change is within our margin of 3% in every method.", "in_r²SCAN": {"guest's_neighbours_within_1.25_times_its_shortest_bonds_A": {"Al": [2.96, 2.96, 3.04, 3.04, 3.05, 3.05, 3.18, 3.2, 3.29, 3.29, 3.3, 3.3, 3.37, 3.42]}, "widening_over_the_clean_boundary_A": 0.0, "grains'_slide_from_the_start_A": 0.01, "largest_change_in_a_distance_under_3.5_A_from_the_start_A": 0.1, "guest's_Bader_charge_e": "left out, as the program doubted its basins"}, "notes_on_the_results": {"doubts": ["In r²SCAN and PBEsol and LAK this cell or the clean one lacks the second, refined self-consistent run, so their difference is less sure."]}}, {"guests_per_nm2": 2.46, "guests'_spacing_along_their_rows_and_between_those_A": [4.0, 10.2], "doubts": ["Some of these results are doubtful; see the notes after them."], "results": {"r²SCAN": {"specific_resistance_fOhm_m2": 0.323, "conductance_per_fOhm_m2": 0.9913, "perfect_crystal's_ballistic_conductance_per_fOhm_m2": 1.46, "percent_of_channels_reflected": 32.0, "program's_estimate_of_the_k_sum's_error_in_the_conductance_percent": 0.7}, "PBEsol": {"specific_resistance_fOhm_m2": 0.293, "conductance_per_fOhm_m2": 1.056, "perfect_crystal's_ballistic_conductance_per_fOhm_m2": 1.53, "percent_of_channels_reflected": 31.0, "program's_estimate_of_the_k_sum's_error_in_the_conductance_percent": 0.8}, "LAK": {"specific_resistance_fOhm_m2": 0.33, "conductance_per_fOhm_m2": 0.9714, "perfect_crystal's_ballistic_conductance_per_fOhm_m2": 1.43, "percent_of_channels_reflected": 32.1, "program's_estimate_of_the_k_sum's_error_in_the_conductance_percent": 0.6}}, "clean_boundary's_specific_resistance_fOhm_m2": {"r²SCAN": 0.298, "PBEsol": 0.268, "LAK": 0.305}, "added_resistance_fOhm_m2": {"r²SCAN": 0.024, "PBEsol": 0.026, "LAK": 0.025}, "added_as_percent_of_the_clean": {"r²SCAN": 8, "PBEsol": 10, "LAK": 8}, "agreement": "All 3 methods with a value have it raise the resistance, by 8% to 10%.", "in_r²SCAN": {"guest's_neighbours_within_1.25_times_its_shortest_bonds_A": {"Al": [2.96, 2.96, 3.05, 3.05, 3.05, 3.05, 3.19, 3.19, 3.27, 3.27, 3.27, 3.27, 3.44, 3.44]}, "widening_over_the_clean_boundary_A": -0.06, "grains'_slide_from_the_start_A": 0.03, "largest_change_in_a_distance_under_3.5_A_from_the_start_A": 0.08, "guest's_Bader_charge_e": "left out, as the program doubted its basins"}, "notes_on_the_results": {"doubts": ["In r²SCAN and PBEsol and LAK this cell or the clean one lacks the second, refined self-consistent run, so their difference is less sure."]}}], "the_boundary": {"about": "In r²SCAN, for the clean boundary in the periodic bicrystal. A bond joins atoms within 3.41 Å. An atom is disturbed if its neighbours lie, as a root mean square, over a tenth of the shortest bond from their places in either grain.", "lattice_constants_A": [3.995, 3.995, 3.995], "energy_J_m2": 0.67, "excess_volume_A3_per_A2": 0.38, "repeat's_area_A2": 40.7, "the_boundary's_plane_is": "no mirror or glide plane", "disturbed_atoms_per_nm2": 27.0, "net_bonds_missing_per_nm2": 17.2, "shortest_distances_A": {"bicrystal": {"Al–Al": 2.6}, "bulk": {"Al–Al": 2.82}}}, "structure_at_2.46_guests_per_nm2": {"guest's_place_among_the_atoms_between_counted_from_0": 24, "repeat_in_the_plane_A": [[3.9947, 0.0, 0.0], [0.0, 10.1844, 0.0]], "lower_crystal": {"fills_the_heights_below_A": 3.923, "vectors_A": [[-3.9947, 0.0, 0.0], [0.0, -10.1844, 0.0], [1.9973, -1.9585, 0.3917]], "atoms_A": [["Al", 0.997, 6.056, 6.861]]}, "atoms_between_A": [["Al", 2.995, 9.573, 4.133], ["Al", 0.997, 7.606, 4.528], ["Al", 2.994, 5.649, 4.921], ["Al", 0.997, 3.701, 5.307], ["Al", 2.994, 1.748, 5.688], ["Al", 0.997, 9.971, 6.08], ["Al", 2.994, 8.0, 6.48], ["Al", 0.997, 6.035, 6.895], ["Al", 2.994, 4.094, 7.289], ["Al", 0.997, 2.152, 7.667], ["Al", 2.994, 0.195, 8.035], ["Al", 0.997, 8.393, 8.435], ["Al", 2.994, 6.409, 8.868], ["Al", 0.997, 4.469, 9.316], ["Al", 2.994, 2.565, 9.668], ["Al", 0.997, 0.608, 9.985], ["Al", 2.994, 8.804, 10.315], ["Al", 0.997, 6.763, 10.823], ["Al", 2.994, 4.82, 11.421], ["Al", 0.997, 2.979, 11.795], ["Al", 2.994, 1.042, 11.924], ["Al", 0.997, 9.169, 12.196], ["Al", 2.994, 7.214, 12.621], ["Al", 2.994, 3.152, 13.954], ["Mg", 0.997, 5.333, 13.954], ["Al", 2.994, 9.513, 13.954], ["Al", 0.997, 1.223, 13.954], ["Al", 2.994, 7.215, 15.287], ["Al", 0.997, 9.17, 15.713], ["Al", 2.994, 1.043, 15.983], ["Al", 0.996, 2.981, 16.112], ["Al", 2.994, 4.822, 16.488], ["Al", 0.996, 6.766, 17.086], ["Al", 2.994, 8.807, 17.593], ["Al", 0.996, 0.612, 17.923], ["Al", 2.994, 2.569, 18.24], ["Al", 0.996, 4.473, 18.592], ["Al", 2.994, 6.412, 19.04], ["Al", 0.996, 8.397, 19.474], ["Al", 2.994, 0.2, 19.873], ["Al", 0.996, 2.157, 20.241], ["Al", 2.993, 4.098, 20.62], ["Al", 0.996, 6.04, 21.013], ["Al", 2.993, 8.006, 21.428], ["Al", 0.996, 9.977, 21.829], ["Al", 2.993, 1.754, 22.22], ["Al", 0.996, 3.707, 22.601], ["Al", 2.993, 5.655, 22.988], ["Al", 0.996, 7.612, 23.38], ["Al", 2.993, 9.579, 23.775]], "upper_crystal": {"fills_the_heights_above_A": 23.985, "vectors_A": [[3.9947, 0.0, 0.0], [0.0, 10.1844, 0.0], [-1.9973, 1.9585, 0.3917]], "atoms_A": [["Al", 2.993, 4.104, 20.655]]}}, "run_times": ["r²SCAN relaxation between two leads, in our DFT code (86 atoms): 11 s on one H200.", "r²SCAN relaxation of a bicrystal and its third vector, in our DFT code, 2 runs (204 atoms): 10 to 11 s each on one H100.", "r²SCAN relaxation between two leads, in our DFT code, 2 runs (86 to 258 atoms): 9 to 15 s each on one H100.", "r²SCAN transmission in our DFT code, 3 runs (126 to 378 atoms): 46 to 339 s each on one H100.", "PBEsol transmission in our DFT code, 3 runs (126 to 378 atoms): 54 to 333 s each on one H100.", "LAK transmission in our DFT code, 3 runs (126 to 378 atoms): 80 to 634 s each on one H100.", "r²SCAN relaxation of a bicrystal and its third vector, in our DFT code, 2 runs (68 atoms): 19 to 29 s each on 16 vCPUs (AMD EPYC)."]}